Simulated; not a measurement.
{"formula": "Y3Mg7Ru", "space_group": "P6_3/mmc", "property": "optical response and colour of a metal", "method": {"name": "r²SCAN", "program": "dft", "known_error": "In our tests on 21 metals, its reflectance near 633 nm missed the measured one by 4 percentage points in the median, but by 19 to 28 in copper, TiN and AuAl₂, and in an earlier test by 38 in VN."}, "notes": ["The spectrum is that of independent particles, without local fields or spin–orbit coupling. The free electrons' damping isn't calculated, but taken as 0.1 eV. The transitions between bands are smeared by 0.1 eV, and their lifetimes, which would smooth peaks and dips, are left out.", "A reflectance is a flat surface's at normal incidence, and the colour is that of its mirror reflection in daylight. They and ε are means over polarisations. The film is free-standing and has that mean ε, and the sunlight is AM1.5G. The sphere is far smaller than the wavelength, and a value for a range is a mean over photon energy. The dip is the lowest clear local minimum from 390 to 750 nm, and its place is only rough.", "The lowest plasmon is taken as the first energy at which ε₁ rises through zero with an ε₂ under 2, or under 5 if that zero is sharp. The strongest peak of energy loss can lie far higher. Over 8 eV ε₁ often grazes zero, so the plasmon can be many eV wide, and another zero could have counted. Its energy hasn't been tested against measurement."], "structure": {"cell": {"a": 10.2, "c": 6.056}, "sites": [["Y", "6h", 0.1294, 0.2588, 0.25], ["Mg", "2c", "1/3", "2/3", 0.25], ["Mg", "6g", 0.5, 0, 0], ["Mg", "6h", 0.7736, 0.5472, 0.25], ["Ru", "2a", 0, 0, 0]], "relaxed_in": "r²SCAN", "starting_structure": "a calculated one from the Materials Cloud three-dimensional crystals database, as copied in the data set Massive Atomic Diversity"}, "values": {"unscreened_plasma_energy_of_free_electrons_eV": 3.06, "least_unscreened_plasma_energy_over_polarisations_eV": 2.9, "polarisation_of_plasmon_and_onset": "along c", "lowest_plasmon_eV": 11.73, "interband_onset_eV": null, "reflectance_percent": {"450 nm": 61, "550 nm": 64, "633 nm": 69, "650 nm": 70}, "permittivity_at_633_nm": {"ε1": -11, "ε2": 13}, "dip_in_reflectance": {"wavelength_nm": 420, "reflectance_percent": 56}, "interband_ε2": {"0.5 eV": 156, "0.75 eV": 77, "1 eV": 46, "1.25 eV": 28, "1.5 eV": 19, "2 eV": 13, "3 eV": 9.8, "5 eV": 4.2}, "plasmonic_quality_−ε1/ε2_at_633_nm": 0.86, "colour_CIELAB": {"L*": 85, "a*": 1, "b*": 4, "C*": 4}, "sunlight_absorbed_by_an_opaque_piece_percent": 28, "daylight_through_a_10_nm_film_percent": 31, "width_of_hyperbolic_range_eV": 0.0, "absorption_of_a_small_sphere_in_water_um2_per_um3": {"400 to 700 nm": 20, "700 to 1350 nm": 3.7}, "mean_interband_ε2_from_800_to_2500_nm": 57}, "ground_state": {"method": "r²SCAN", "program": "dft", "energy_above_hull_meV_per_atom": 0, "magnetic_order": "none"}, "notes_on_the_results": {"notes": ["The free electrons' plasma energy is 3.06 eV (2.9 across c and 3.3 along c). The plasmon is given for light polarised along c, where the crystal conducts best. With the transitions between bands, the lowest plasmon lies at 11.73 eV, where that polarisation's ε₁ rises through zero and ε₂, with the free electrons' part, is 0.29.", "For light polarised along c, the ε₂ of the transitions between bands is already over 1 at 0.3 eV, the lowest energy that is looked at, so no onset is given. A clear window, in which it stays under 1 just above the plasmon, is looked for only where the plasmon lies under 5 eV.", "At 633 nm, by axis, ε is −9.1 + 15i across c and −15 + 8.8i along c. Depending on the polarisation, it reflects 64% across c and 79% along c, a contrast of 15 points.", "The absorption of a small sphere of it in water has no strong, clear peak between 0.5 and 5 eV, but rises to 128 μm² per μm³ by 5 eV. The sphere's plasmon needs ε₁ near −3.5 and a small ε₂."]}, "run_times": {"this_property": ["r²SCAN single point with independent-particle optics (22 atoms, 175 k-points, 191 empty bands): 51 min on 16 vCPUs (AMD EPYC)."]}}